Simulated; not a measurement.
{"formula": "Y2PtSn", "space_group": "P2_1/m", "property": "plasma frequency and Fermi velocity", "method": {"name": "r²SCAN", "program": "The DFT code and BoltzTraP2 26.3.1", "known_error": "In our tests on 28 metals, its plasma frequencies missed the measured ones by 13% in the median and were mostly too high, most of all in the magnets Fe and FeSn, at 1.7 and 2.6 times the measured."}, "notes": ["BoltzTraP2 interpolated the bands from 2134 irreducible k-points. The sums over the Fermi surface are at 300 K, without spin–orbit coupling. The plasma frequency is Drude's, unscreened. All electrons are taken to have one mean free path λ, which isn't calculated. Correlations that make electrons heavier are left out."], "values": {"plasma_frequency_eV": 2.4, "rms_fermi_velocity_1e5_m_per_s": 4.81, "resistivity_times_mean_free_path_1e-16_ohm_m2": 43.9, "lowest_plasma_frequency_eV": 1.24, "highest_plasma_frequency_eV": 2.93, "resistivity_times_mean_free_path_along_best_axis_1e-16_ohm_m2": 29.0, "resistivity_times_mean_free_path_along_worst_axis_1e-16_ohm_m2": 128}, "structure": {"cell": {"a": 6.067, "b": 4.352, "c": 8.157, "beta": 111.22}, "sites": [["Y", "2e", 0.205, 0.25, 0.4472], ["Y", "2e", 0.2287, 0.25, 0.9051], ["Pt", "2e", 0.6669, 0.25, 0.2945], ["Sn", "2e", 0.6751, 0.25, 0.7925]], "relaxed_in": "r²SCAN", "starting_structure": "a calculated one from the Alexandria database"}, "ground_state": {"method": "r²SCAN", "program": "dft", "energy_above_hull_meV_per_atom": 0, "magnetic_order": "none"}, "notes_on_the_results": {"notes": ["The plasma frequency is 2.93 eV along c, 2.68 along b and 1.24 normal to the bc plane, with a root mean square of 2.40. On their own k-mesh, these sums have 0.24 states per eV and atom at the Fermi level.", "The resistivity times λ is 29.0 × 10⁻¹⁶ Ω m² at 3° from c, 38.6 along b and 128 at 3° from the normal to the bc plane, with a harmonic mean of 43.9."]}, "run_times": {"this_property": ["r²SCAN single point with band energies, 8 runs (8 atoms, 240 k-points): from 13 s (bands at 110 k-points) to 29 s (bands at 1,067 k-points) on 16 vCPUs (AMD EPYC), summing to 2.6 min.", "BoltzTraP2, band interpolation and Boltzmann transport, 4 runs (8 atoms): from 3 s (6 bands, 110 irreducible k-points) to 19 s (7 bands, 2,134 irreducible k-points) on 4 vCPUs (Intel Xeon), summing to 31 s.", "Together these used 43 vCPU-minutes."]}}